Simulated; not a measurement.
{"formula": "NaFeP2O7", "space_group": "P2_1/c", "property": "band gap", "method": {"name": "HSE06, without phonons or spin–orbit coupling", "program": "dft", "known_error": "In our tests on 44 magnetic insulators of 3d metals, HSE06 missed the measured gap, mostly an edge of absorption, by 0.7 eV on average, and was usually too wide."}, "notes": ["HSE06's band edges were sought on its k-mesh, at points where the ground state's bands lie at or near their edges, and where its own levels pointed to a narrower gap. So a place that symmetry doesn't fix is usually taken from those bands, and is only rough.", "Excitations within a partly filled d shell can absorb light far below this gap.", "Coordinates of k are in the reciprocal axes of the conventional cell.", "The remaining notes are on the crystal's structure and ground state.", "r²SCAN+U can choose the wrong magnetic order, or give one to a crystal that really has none."], "values": {"band_gap_eV": 4.09, "gap_type": "indirect, but nearly direct", "valence_top_at": "near k = (0.24, 0.28, 0.04)", "conduction_bottom_at": "zone-boundary point k = (0.5, 0, −0.5)", "least_direct_gap_eV": 4.11, "least_direct_gap_at": "near k = (0.13, 0.29, 0.02)", "sizes_of_the_largest_moments_within_atomic_spheres_μB": {"Fe": 4.09}}, "structure": {"cell": {"a": 7.348, "b": 7.889, "c": 9.612, "beta": 111.89}, "sites": [["Na", "4e", 0.2121, 0.0217, 0.2088], ["Fe", "4e", 0.2411, 0.0083, 0.7501], ["P", "4e", 0.173, 0.7124, 0.955], ["P", "4e", 0.4259, 0.2459, 0.0433], ["O", "4e", 0.0334, 0.5848, 0.8523], ["O", "4e", 0.1343, 0.6058, 0.3969], ["O", "4e", 0.1947, 0.7048, 0.118], ["O", "4e", 0.3118, 0.2176, 0.8774], ["O", "4e", 0.3179, 0.1338, 0.6065], ["O", "4e", 0.3763, 0.6541, 0.9402], ["O", "4e", 0.486, 0.0835, 0.1349]], "relaxed_in": "r²SCAN+U (U = 2.5 eV on Fe)", "starting_structure": "a measured one from the Crystallography Open Database"}, "ground_state": {"method": "r²SCAN+U", "program": "dft", "energy_above_hull_meV_per_atom": 0, "band_gap_eV": 2.95, "magnetic_order": "antiferromagnetic"}, "run_times": {"this_property": ["HSE06 single point with band energies (44 atoms, 20 k-points, bands at 10 k-points, spin-polarised): 84 s on 32 vCPUs (AMD EPYC)."]}}